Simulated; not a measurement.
{"formula": "C6H4BrNO", "space_group": "P2_1/c", "property": "Bader charges", "method": {"name": "r²SCAN+rVV10, with Bader's analysis of the density", "program": "our DFT code", "known_error": "In our tests on over 100 crystals, our DFT code's and VASP's mean charges of an element differed by 0.01 e in the median, and by about 0.3 e at most, in perchlorates, where our DFT code's match a calculation with all the electrons."}, "notes": ["Sites are numbered by element in the order of the structure's list, and are given only where an element's atoms differ by 0.05 e or more.", "A Bader charge is not an oxidation state: in a salt it's usually smaller, and in an alloy it also counts how the atoms share the space.", "Our own script averages the atoms' charges, and gives any maximum of the density on a bond between two like atoms of a non-metal or metalloid to those atoms.", "The remaining notes are on the crystal's structure and ground state.", "In a crystal of molecules, the gap in r²SCAN+rVV10 was typically 35 to 45% narrower than by G₀W₀ in our tests."], "values": {"mean_charges_e": {"C": 0.35, "H": 0.12, "O": -1.17, "N": -1.3, "Br": -0.1}, "charges_of_unlike_sites_e": {"C1": 1.03, "C2": 0.5, "C3": -0.02, "C4": -0.02, "C5": 0.59, "C6": 0.02, "H1": 0.09, "H2": 0.14, "H3": 0.13, "H4": 0.1}, "mean_basin_volumes_Å3": {"C": 9.7, "H": 5.9, "O": 17.5, "N": 14.6, "Br": 36.1}}, "structure": {"cell": {"a": 15.007, "b": 6.179, "c": 6.556, "beta": 97.51}, "sites": [["C", "4e", 0.078, 0.1444, 0.1495], ["C", "4e", 0.1615, 0.2278, 0.65], ["C", "4e", 0.1611, 0.0031, 0.6404], ["C", "4e", 0.2431, 0.6033, 0.1462], ["C", "4e", 0.3132, 0.2417, 0.6679], ["C", "4e", 0.3217, 0.0174, 0.6606], ["H", "4e", 0.0884, 0.5321, 0.6647], ["H", "4e", 0.0978, 0.5825, 0.1302], ["H", "4e", 0.246, 0.7212, 0.641], ["H", "4e", 0.3868, 0.5591, 0.1653], ["O", "4e", 0.0037, 0.2247, 0.1347], ["N", "4e", 0.2373, 0.1535, 0.1635], ["Br", "4e", 0.4191, 0.0821, 0.1878]], "relaxed_in": "r²SCAN+rVV10", "starting_structure": "a measured one from the Crystallography Open Database"}, "ground_state": {"method": "r²SCAN+rVV10", "program": "our DFT code", "energy_above_hull_meV_per_atom": 367, "magnetic_order": "none"}, "notes_on_the_results": {"notes": ["The remaining notes are on the crystal's structure and ground state.", "Its volume ends 7% smaller than in the measured structure from which it began. The calculation leaves out thermal and zero-point expansion."]}, "run_times": {"this_property": ["Our DFT code, r²SCAN+rVV10 single point with Bader charges (52 atoms, 60 k-points): 30 s on 16 vCPUs (AMD EPYC)."]}}